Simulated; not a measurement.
{"formula": "Hf2CuAuGa2", "space_group": "P3m1", "property": "Mössbauer parameters", "of": {"nucleus": "197Au"}, "method": {"name": "r²SCAN", "program": "dft", "known_error": "Those of linear gold(I) were 11 to 38% too small, and those of square-planar gold(III) up to 1.9 mm/s off, most of all where the measured one is near zero."}, "notes": ["Spin–orbit coupling is left out, which can move the gradients at and beside Hf and Au. In our tests it moved some heavy elements' by next to nothing, and Bi's in Bi₂Se₃ by over half.", "The line was fitted to shifts from −1.47 to +2.45 mm/s, so one outside that range may be further off."], "structure": {"cell": {"a": 4.248, "c": 6.586}, "sites": [["Hf", "1a", 0, 0, 0], ["Hf", "1a", 0, 0, 0.4857], ["Cu", "1b", "1/3", "2/3", 0.2054], ["Au", "1b", "1/3", "2/3", 0.7916], ["Ga", "1c", "2/3", "1/3", 0.2688], ["Ga", "1c", "2/3", "1/3", 0.6988]], "relaxed_in": "r²SCAN", "starting_structure": "a calculated one from the Open Quantum Materials Database"}, "values": {"sites": {"Au": {"isomer_shift_mm_per_s": null, "quadrupole_splitting_mm_per_s": 0.19, "Vzz_1e21_V_per_m2": 1.83, "asymmetry": 0, "Vzz_axis": "along c (towards a neighbouring Cu)"}}}, "ground_state": {"method": "r²SCAN", "program": "dft", "energy_above_hull_meV_per_atom": null, "magnetic_order": "none"}, "notes_on_the_results": {"notes": ["The parameters are for atoms at rest. Velocities are for the γ ray of 77.3 keV. The splitting has the sign of eQVzz, for the ground level's tabulated quadrupole moment Q of +547 mb (Stone, IAEA, INDC(NDS)-0833, 2021).", "At Au the isomer shift comes out as +4.48 mm/s.", "By Löwdin's projections in the DFT code, Au's d orbitals hold 9.45 electrons, and dxy + dx²−y² − (dxz + dyz)/2 − dz² is −0.07, with z along the axis of Vzz. These counts move charge from anions to cations, so they compare only between sites with like neighbours, and to about 0.03 electron. A positive imbalance makes Vzz more positive, but uneven p orbitals, which aren't counted, often outweigh it.", "The isomer shift is against a source in Pt, from the density at the nucleus by a straight line that is fitted to the measured shifts of 12 sites. It misses those by nearly a fifth of their range, so the shift isn't given as a value.", "The remaining notes are on the crystal's structure and ground state.", "We don't give the energy above the hull, which is in doubt."]}, "run_times": {"this_property": ["r²SCAN single point with electric field gradients (6 atoms, 4,500 k-points): 3.5 min on 4 vCPUs (Intel Xeon).", "r²SCAN single point with electric field gradients on a coarser k-mesh as a check (6 atoms, 2,250 k-points): 86 s on 4 vCPUs (Intel Xeon).", "r²SCAN single point (6 atoms, 972 k-points): 46 s on 4 vCPUs (AMD EPYC).", "Together these used 23 vCPU-minutes."]}}